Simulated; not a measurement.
{"formula": "CaReO4I", "space_group": "C2/m", "property": "band gap", "method": {"name": "HSE06, without phonons or spin–orbit coupling, but for the values that name the coupling", "program": "dft", "known_error": "In our tests on 25 oxides of early transition metals to which it gave 2 to 4 eV, HSE06 missed the measured gap, mostly an edge of absorption, by 0.4 eV on average, and was usually too wide."}, "notes": ["The change that spin–orbit coupling makes to the gap is from HSE06 made self-consistent with it.", "Coordinates of k are in the reciprocal axes of the conventional cell."], "structure": {"cell": {"a": 10.669, "b": 7.21, "c": 9.999, "beta": 117.41}, "sites": [["Ca", "4i", 0.198, 0, 0.2103], ["Re", "4i", 0.3813, 0, 0.6681], ["O", "4i", 0.2815, 0, 0.4745], ["O", "4i", 0.4413, 0, 0.2854], ["O", "8j", 0.1585, 0.3061, 0.2582], ["I", "4i", 0.1242, 0, 0.8757]], "relaxed_in": "r²SCAN+rVV10", "starting_structure": "a calculated one from the Alexandria database"}, "values": {"band_gap_eV": 2.67, "gap_type": "indirect", "valence_top_at": "zone-boundary point k = (1, 0, −0.5)", "conduction_bottom_at": "Γ", "least_direct_gap_eV": 2.78, "least_direct_gap_at": "Γ", "band_gap_with_spin_orbit_eV": 2.52, "least_direct_gap_with_spin_orbit_eV": 2.57}, "ground_state": {"method": "r²SCAN+rVV10", "program": "dft", "energy_above_hull_meV_per_atom": 13, "band_gap_eV": 2.02, "band_gap_with_spin_orbit_eV": 1.88, "magnetic_order": "none"}, "run_times": {"this_property": ["HSE06 single point with band energies, 2 runs (14 atoms): 16 s (15 k-points, bands at 2 k-points) and 32 s (45 k-points, bands at 6 k-points) on 16 vCPUs (Intel Xeon).", "HSE06+SOC single point with band energies (14 atoms, 15 k-points, bands at 2 k-points): 2.2 min on 16 vCPUs (Intel Xeon).", "Together these used 47 vCPU-minutes."]}}